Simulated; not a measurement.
{"formula": "Sc3Cu2In4", "space_group": "C2/m", "property": "Bader charges", "method": {"name": "r²SCAN, with Bader's analysis of the density", "program": "our DFT code", "known_error": "In our tests on over 100 crystals, our DFT code's and VASP's mean charges of an element differed by 0.01 e in the median, and by about 0.3 e at most, in perchlorates, where our DFT code's match a calculation with all the electrons."}, "notes": ["A Bader charge is not an oxidation state: in a salt it's usually smaller, and in an alloy it also counts how the atoms share the space.", "Our own script averages the atoms' charges, and gives any maximum of the density on a bond between two like atoms of a non-metal or metalloid to those atoms.", "Electrons between the atoms, as in an electride, count as an atom's unless the density has a maximum there."], "caution": "The crystal's structure or ground state is in some doubt; see the notes after the results.", "structure": {"cell": {"a": 10.337, "b": 4.636, "c": 8.592, "beta": 119.03}, "sites": [["Sc", "2a", 0, 0, 0], ["Sc", "4i", 0.3385, 0, 0.3349], ["Cu", "4i", 0.3937, 0, 0.7186], ["In", "4i", 0.0708, 0, 0.3918], ["In", "4i", 0.295, 0, 0.9432]], "relaxed_in": "r²SCAN", "starting_structure": "a calculated one from the Alexandria database"}, "values": {"mean_charges_e": {"Sc": 1.41, "Cu": -0.71, "In": -0.7}, "mean_basin_volumes_Å3": {"Sc": 12.9, "Cu": 18.9, "In": 25.9}}, "ground_state": {"method": "r²SCAN", "program": "our DFT code", "energy_above_hull_meV_per_atom": 49, "magnetic_order": "ferromagnetic"}, "notes_on_the_results": {"notes": ["The remaining notes are on the crystal's structure and ground state.", "DFT often gives a metal weak moments that the real one lacks, so this one's may not be real."]}, "run_times": {"this_property": ["Our DFT code, r²SCAN single point with Bader charges (9 atoms, 540 k-points, spin-polarised): 38 s on 16 vCPUs (AMD EPYC)."]}}